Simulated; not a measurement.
{"formula": "AgScP2S6", "space_group": "P-31c", "property": "point defect", "of": {"defect": "S vacancy"}, "method": {"name": "HSE06 supercell at one k-point, with the atoms held where r²SCAN+rVV10 left them after a search in PBEsol, and corrected for its size", "program": "VASP 6.6.1, with our DFT code for the band gap and the permittivities, and pydefect 0.10.1 for the correction", "known_error": "Seven anion vacancies' levels were 0.5 eV from measured ones on average."}, "notes": ["Charges from +2 to −2 were calculated, in a supercell of 60 atoms whose images lie 10.7 Å apart. There, at one mean-value k-point, away from Γ, VASP relaxed seven defect structures with PBEsol, and then, with r²SCAN+rVV10, the best at each charge that the defect held. A relaxation stops, often at its first step in the second functional, once it is predicted to gain under 4 meV more in the first or 8 meV in the second, and that gain is counted. One that runs out of steps may have up to 50 meV left. The size correction (after Kumagai and Oba) uses a static permittivity of 5.4 to 12.4 by axis.", "VASP then ran HSE06 on one of the defect's structures and on the perfect cell, with the atoms held. Those are the states that were stable in r²SCAN or might become so, and the hybrid hasn't tested any other charge. The valence-band top is the perfect cell's highest level, moved by r²SCAN's step from its k-point to the true top, and the gap of 3.0 eV is HSE06's by our DFT code.", "The remaining notes are on the crystal's structure and ground state.", "r²SCAN+rVV10 puts Cu's and Ag's filled d levels too high, so such a compound's gap is typically 0.6 to 1.1 eV too narrow, and can close."], "caution": "Some of these results are doubtful; see the notes after them.", "structure": {"cell": {"a": 6.163, "c": 12.914}, "sites": [["Ag", "2c", "1/3", "2/3", 0.25], ["Sc", "2a", 0, 0, 0.25], ["P", "4f", "1/3", "2/3", 0.6644], ["S", "12i", 0.0303, 0.3383, 0.6209]], "relaxed_in": "r²SCAN+rVV10", "starting_structure": "a measured one from the Crystallography Open Database"}, "values": {"host_band_gap_eV": 2.96, "stable_charges": [0], "transition_levels": []}, "ground_state": {"method": "r²SCAN+rVV10", "program": "our DFT code", "energy_above_hull_meV_per_atom": 0, "magnetic_order": "none"}, "notes_on_the_results": {"notes": ["The defect is neutral at every Fermi level, with no level found in the gap. No positive state was found to be stable in the gap. No negative state was found to be stable in the gap.", "Counting from the valence-band top, the study from r²SCAN+rVV10's energies, in the same gap, has no level in the gap.", "At a charge of 0, its nearest P (at first 2.03 Å away) moves about 0.3 Å inwards.", "HSE06 often makes so wide a gap too narrow, by a few tenths of an eV or, in the widest, by over 2 eV, so levels may lie further from one edge or both than is given, and one just inside the true gap may be missed."]}, "run_times": {"this_property": ["Our DFT code, r²SCAN single point, 2 runs (20 atoms): 9 s (32 k-points) and 14 s (108 k-points) on 4 vCPUs (AMD EPYC).", "Our DFT code, r²SCAN single point with band energies, 3 runs (20 atoms, 32 k-points): from 7 s (bands at 31 k-points) to 9 s (bands at 26 k-points) on 16 vCPUs (AMD EPYC), summing to 24 s.", "Our DFT code, r²SCAN single point with band energies (20 atoms, 75 k-points, bands at 4 k-points): 10 s on 4 vCPUs (AMD EPYC).", "Our DFT code, HSE06 single point with band energies (20 atoms, 32 k-points, bands at 4 k-points): 1.7 min on 16 vCPUs (AMD EPYC).", "Our DFT code, r²SCAN DFPT Γ-point phonons, permittivity and Born charges with their ground state (20 atoms, 48 k-points, further k-points of its own for the field's response): 64 s on 16 vCPUs (AMD EPYC).", "pydefect, finite-size charge corrections, 6 runs: 2 to 3 s each on 4 vCPUs, summing to 15 s.", "Its runs, timed or not, include those on the perfect crystal, and the semilocal search for the defect's structures."]}}